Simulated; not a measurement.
{"material": "amorphous Al₁O₀.₃₃N₀.₇₈ on monolayer WS₂", "family": "amorphous insulators on monolayer channels", "design": {"channel": "WS2", "host": "Al", "guest": null, "share": 0.4, "nitrogen": 0.7}, "what": "one periodic stack of amorphous Al₁O₀.₃₃N₀.₇₈ and monolayer WS₂, with two interfaces", "formula": "Al72W12H8N58O25S24", "method": "A stack is periodic, with one perfect trigonal prismatic sheet of 12 formula units between the two faces of a film of the insulator. The film was melted and quenched alone by the learned potential PET-MAD, with every mass set to 25 u, and four hydrogens on each face, which extra anions balance (two H₂O in an oxide). Restraints kept it within 21 Å, the anions apart, and each hydrogen on an anion near its face. That potential, with D3's dispersion, laid the sheet on the film and set the stack's height. Then r²SCAN+rVV10 relaxed its atoms for up to about eight steps at Γ, and r²SCAN at one other k-point lined up the sheet and the film's middle by the potentials at their atoms. The insulator's edges are medians over 6 cells of the glass alone, which PET-MAD quenched and r²SCAN relaxed. They are from PBE0 with 1/ε∞ of exact exchange, in one snapshot of PET-MAD's zero-point and 300 K vibrations. The sheet is cut from the 2H crystal, as r²SCAN+rVV10 relaxes that. Its edges are the free sheet's in HSE06, each moved as spin–orbit coupling moves r²SCAN's. The code is our DFT code, but for the crystal, the spin–orbit shifts and the glass's ε∞, which are VASP's.", "check_against_measurements": {"summary": "This method failed its check, against 20 barriers for holes by photoemission on MoS₂ and WS₂ of one or more layers. A change of insulator was 1.31 eV off (root mean square), where 0.5 was allowed and predicting no change gives 1.28. The values were 1.0 eV off, and the worst, one each of TiO₂ and ZnO, 2.5 eV. Three changes of channel on silica were 0.95 eV off, against 0.57. Six conduction edges by internal photoemission were from 0.4 eV too low to 1.4 eV too high. These figures are from before hydrogen was tethered to the anions in the melt. The channel's gap, which the barrier for electrons subtracts, is unchecked, as are the density, the permittivity and the bonds.", "properties": {}}, "caveats": ["The barriers rest on the dipoles of the film's faces, which the potential and the assumed amount of hydrogen set, and the standard errors leave that out. The potential feels no long-range field, and nothing keeps a film unpolarised. So a stack's barriers are for the film's middle, between faces whose own can differ by 2 eV. An insulator that is grown on a sheet may meet it quite differently, and its screening of the sheet's gap isn't included.", "A stack has a gap if r²SCAN gives it over 0.3 eV at its one k-point. The others are averaged in, and the mean is unsound if they are the majority.", "By our own rule, a cell is partly crystallised if its cations' strongest Bragg peak is over half a perfect crystal's. Glassy ones have 0.15 to 0.4 of it, and some lie between.", "The hybrid's gaps of these glasses can miss those of real films by about 2 eV either way. Silica's is 9.9 eV against a measured 8.9 (Afanas'ev and Stesmans, 2000).", "The quick quench leaves defects in some films, such as molecules of water, or silicon with under four anions."], "this_stack": {"electron_barrier_ev": 1.219, "hole_barrier_ev": 1.057, "r2scan_gap_at_one_k_point_ev": 1.319}, "mean_of_all_stacks": {"electron_barrier_ev": 1.183, "hole_barrier_ev": 1.091, "percent_with_a_gap": 100.0}, "partly_crystallised": false, "strongest_bragg_peak_of_the_cations": 0.141, "closest_pair_across_without_hydrogen": {"atoms": "S–O", "angstrom": 2.81}, "hydrogens_on_no_anion": 0, "quench_ps": 13.8, "structure_from_learned_potential": {"lattice_angstrom": [[10.97, 0.0, 0.0], [-5.485, 9.5, 0.0], [0.0, 0.0, 26.383]], "sites_fractional": [["W", 0.1557, 0.6634, 0.0597], ["S", 0.824, 0.3302, 0.0012], ["S", 0.8243, 0.3314, 0.1195], ["W", 0.3237, 0.9989, 0.0582], ["S", 0.9894, 0.663, 0.0006], ["S", 0.9901, 0.6651, 0.1188], ["W", 0.1568, 0.1638, 0.0584], ["S", 0.8235, 0.8315, 0.9993], ["S", 0.8227, 0.8297, 0.1179], ["W", 0.3224, 0.4966, 0.0585], ["S", 0.9892, 0.1645, 0.9997], ["S", 0.9915, 0.1632, 0.1182], ["W", 0.4907, 0.8318, 0.059], ["S", 0.1554, 0.4973, 0.0001], ["S", 0.158, 0.4982, 0.1186], ["W", 0.4901, 0.3308, 0.0587], ["S", 0.1563, 0.9968, 0.9989], ["S", 0.1568, 0.9976, 0.1177], ["W", 0.6576, 0.6641, 0.0582], ["S", 0.3236, 0.3309, 0.9992], ["S", 0.323, 0.3309, 0.1176], ["W", 0.8234, 0.9971, 0.0592], ["S", 0.4894, 0.6648, 0.9994], ["S", 0.4904, 0.6632, 0.1168], ["W", 0.6577, 0.1642, 0.0601], ["S", 0.3219, 0.8283, 0.0005], ["S", 0.3231, 0.8342, 0.1169], ["W", 0.8232, 0.4966, 0.0598], ["S", 0.4929, 0.1654, 0.9998], ["S", 0.4895, 0.1645, 0.1182], ["W", 0.9895, 0.8308, 0.0588], ["S", 0.6578, 0.4966, 0.9995], ["S", 0.656, 0.4976, 0.1182], ["W", 0.99, 0.3304, 0.0599], ["S", 0.6565, 0.9981, 0.0], ["S", 0.6571, 0.9963, 0.1192], ["Al", 0.6058, 0.1207, 0.3117], ["O", 0.3478, 0.7233, 0.2081], ["N", 0.8374, 0.5305, 0.8162], ["Al", 0.0034, 0.8653, 0.4786], ["Al", 0.318, 0.1122, 0.2843], ["N", 0.9814, 0.1827, 0.4893], ["N", 0.8835, 0.7437, 0.4281], ["N", 0.1694, 0.1535, 0.2855], ["Al", 0.0276, 0.5892, 0.5266], ["N", 0.3266, 0.3877, 0.4684], ["O", 0.4504, 0.9576, 0.596], ["O", 0.0522, 0.7622, 0.5213], ["N", 0.624, 0.1863, 0.8227], ["N", 0.4318, 0.1832, 0.6613], ["N", 0.7179, 0.0049, 0.8424], ["O", 0.8785, 0.6735, 0.7129], ["Al", 0.058, 0.8703, 0.5738], ["Al", 0.0769, 0.7966, 0.6867], ["N", 0.702, 0.9171, 0.4562], ["Al", 0.3208, 0.4808, 0.714], ["O", 0.6159, 0.1016, 0.7152], ["N", 0.7426, 0.4275, 0.6217], ["Al", 0.3864, 0.7469, 0.6807], ["Al", 0.7561, 0.0133, 0.2407], ["Al", 0.2539, 0.5775, 0.5188], ["O", 0.5132, 0.3718, 0.8408], ["N", 0.5874, 0.6112, 0.418], ["N", 0.9184, 0.8952, 0.5372], ["N", 0.394, 0.8456, 0.8061], ["O", 0.1663, 0.2262, 0.3837], ["N", 0.4506, 0.372, 0.5769], ["Al", 0.5752, 0.7912, 0.5064], ["N", 0.1309, 0.589, 0.4721], ["N", 0.0214, 0.5873, 0.3567], ["O", 0.996, 0.7455, 0.6263], ["N", 0.8724, 0.456, 0.2643], ["Al", 0.5613, 0.1822, 0.7596], ["Al", 0.8347, 0.5177, 0.3223], ["Al", 0.7577, 0.8321, 0.4053], ["N", 0.5788, 0.8706, 0.6635], ["N", 0.9742, 0.3275, 0.8161], ["O", 0.7877, 0.7834, 0.6363], ["O", 0.9254, 0.0131, 0.3832], ["O", 0.7396, 0.6123, 0.3096], ["Al", 0.1736, 0.4928, 0.6086], ["O", 0.948, 0.4683, 0.7219], ["N", 0.7007, 0.2001, 0.4516], ["O", 0.8102, 0.3452, 0.8862], ["Al", 0.3661, 0.2455, 0.8002], ["O", 0.3994, 0.6593, 0.7374], ["Al", 0.7478, 0.8024, 0.5732], ["N", 0.6436, 0.4478, 0.4948], ["Al", 0.9684, 0.7204, 0.8324], ["Al", 0.1655, 0.2981, 0.5101], ["Al", 0.2564, 0.1244, 0.704], ["O", 0.1367, 0.3617, 0.7335], ["Al", 0.5187, 0.3059, 0.3602], ["N", 0.4001, 0.9493, 0.8945], ["N", 0.579, 0.6964, 0.8281], ["N", 0.857, 0.9221, 0.2479], ["Al", 0.824, 0.5034, 0.7468], ["Al", 0.1007, 0.9828, 0.7958], ["O", 0.717, 0.1739, 0.6234], ["Al", 0.4891, 0.4705, 0.5136], ["O", 0.0122, 0.3526, 0.6331], ["Al", 0.3959, 0.5591, 0.4284], ["Al", 0.3965, 0.8655, 0.2471], ["O", 0.8912, 0.1647, 0.7101], ["N", 0.4337, 0.2046, 0.4213], ["N", 0.9572, 0.3254, 0.4142], ["Al", 0.7867, 0.2987, 0.391], ["Al", 0.3311, 0.9069, 0.3548], ["Al", 0.2791, 0.2227, 0.4352], ["O", 0.7862, 0.23, 0.3292], ["Al", 0.7102, 0.0081, 0.7115], ["N", 0.4035, 0.3919, 0.7521], ["Al", 0.0107, 0.1019, 0.2488], ["Al", 0.538, 0.9914, 0.847], ["N", 0.2122, 0.8341, 0.4091], ["Al", 0.539, 0.856, 0.3271], ["N", 0.3613, 0.1038, 0.7626], ["Al", 0.0883, 0.0339, 0.3454], ["N", 0.4106, 0.9549, 0.481], ["Al", 0.3992, 0.0237, 0.5429], ["Al", 0.3201, 0.21, 0.6092], ["Al", 0.2442, 0.3743, 0.3364], ["Al", 0.7422, 0.8675, 0.8125], ["Al", 0.8931, 0.8414, 0.7398], ["Al", 0.5904, 0.5941, 0.3476], ["N", 0.2716, 0.8412, 0.6913], ["N", 0.6955, 0.9377, 0.5564], ["Al", 0.3487, 0.988, 0.6404], ["Al", 0.0258, 0.7508, 0.3819], ["Al", 0.6793, 0.365, 0.8467], ["Al", 0.9924, 0.1768, 0.4152], ["N", 0.2339, 0.4298, 0.5571], ["Al", 0.253, 0.8182, 0.8584], ["Al", 0.5799, 0.2636, 0.4703], ["N", 0.4026, 0.6929, 0.4768], ["Al", 0.6238, 0.3752, 0.5626], ["N", 0.2599, 0.5301, 0.3791], ["Al", 0.7956, 0.195, 0.8443], ["N", 0.9083, 0.1877, 0.2361], ["Al", 0.4572, 0.532, 0.6072], ["N", 0.2027, 0.2216, 0.6591], ["Al", 0.9589, 0.4742, 0.8511], ["Al", 0.4711, 0.5031, 0.8166], ["N", 0.9091, 0.8512, 0.8123], ["O", 0.2487, 0.0118, 0.3414], ["Al", 0.2874, 0.769, 0.4575], ["N", 0.5863, 0.9753, 0.2667], ["N", 0.5275, 0.9856, 0.3712], ["N", 0.2457, 0.014, 0.5862], ["N", 0.1755, 0.1759, 0.8202], ["N", 0.3356, 0.7798, 0.3095], ["Al", 0.0549, 0.2438, 0.6735], ["Al", 0.7881, 0.6139, 0.6459], ["N", 0.5718, 0.6492, 0.5503], ["Al", 0.8181, 0.8008, 0.2992], ["O", 0.9825, 0.8447, 0.3322], ["O", 0.3147, 0.9787, 0.2367], ["N", 0.0761, 0.6552, 0.8785], ["Al", 0.8825, 0.2892, 0.4822], ["N", 0.8961, 0.4014, 0.5362], ["O", 0.1717, 0.6283, 0.5717], ["Al", 0.5909, 0.0097, 0.4391], ["Al", 0.844, 0.006, 0.5099], ["N", 0.7409, 0.8649, 0.7381], ["N", 0.1492, 0.8476, 0.8079], ["N", 0.7135, 0.4239, 0.3817], ["Al", 0.1912, 0.6007, 0.3232], ["Al", 0.1532, 0.3426, 0.8087], ["Al", 0.6379, 0.2511, 0.6658], ["N", 0.5015, 0.2046, 0.3032], ["N", 0.3269, 0.5662, 0.6501], ["N", 0.6527, 0.3575, 0.7269], ["N", 0.3039, 0.5023, 0.8285], ["Al", 0.3042, 0.012, 0.4404], ["O", 0.4346, 0.4187, 0.3397], ["N", 0.0824, 0.9549, 0.7208], ["O", 0.5378, 0.1989, 0.5367], ["Al", 0.6472, 0.7514, 0.6813], ["Al", 0.6214, 0.9871, 0.607], ["Al", 0.4034, 0.686, 0.804], ["Al", 0.7204, 0.5586, 0.4361], ["N", 0.6613, 0.789, 0.338], ["N", 0.5831, 0.5601, 0.6661], ["Al", 0.0892, 0.5086, 0.4091], ["Al", 0.2989, 0.9047, 0.763], ["Al", 0.8562, 0.3449, 0.6011], ["N", 0.133, 0.4242, 0.2917], ["Al", 0.9258, 0.3267, 0.2772], ["Al", 0.5226, 0.3967, 0.7018], ["N", 0.1617, 0.0425, 0.4618], ["Al", 0.9602, 0.3315, 0.7458], ["H", 0.4103, 0.7178, 0.184], ["H", 0.8178, 0.448, 0.2323], ["H", 0.1611, 0.4267, 0.2546], ["H", 0.2441, 0.9465, 0.2104], ["H", 0.4053, 0.9973, 0.9276], ["H", 0.0626, 0.6432, 0.917], ["H", 0.1594, 0.1619, 0.8586], ["H", 0.5708, 0.7004, 0.8669]]}, "structure_after_r2scan": {"lattice_angstrom": [[10.97, 0.0, 0.0], [-5.485, 9.5, 0.0], [0.0, 0.0, 26.383]], "sites_fractional": [["W", 0.0547, 0.6233, 0.0536], ["S", 0.7198, 0.2883, 0.9953], ["S", 0.7227, 0.2903, 0.1143], ["W", 0.2214, 0.9571, 0.0538], ["S", 0.8871, 0.6226, 0.9943], ["S", 0.8889, 0.6237, 0.1134], ["W", 0.0552, 0.1236, 0.0536], ["S", 0.7232, 0.791, 0.9937], ["S", 0.7218, 0.7893, 0.1133], ["W", 0.2214, 0.4564, 0.053], ["S", 0.8888, 0.1241, 0.994], ["S", 0.8891, 0.1235, 0.1133], ["W", 0.3889, 0.7905, 0.0536], ["S", 0.054, 0.4559, 0.994], ["S", 0.0556, 0.457, 0.1132], ["W", 0.3887, 0.2912, 0.0541], ["S", 0.0551, 0.9567, 0.9941], ["S", 0.055, 0.957, 0.1135], ["W", 0.5563, 0.6236, 0.0529], ["S", 0.2222, 0.2899, 0.9939], ["S", 0.2213, 0.2908, 0.1132], ["W", 0.7234, 0.957, 0.0538], ["S", 0.3888, 0.6242, 0.9935], ["S", 0.3891, 0.6221, 0.1115], ["W", 0.5557, 0.1234, 0.0549], ["S", 0.2223, 0.791, 0.9946], ["S", 0.2205, 0.7898, 0.1126], ["W", 0.7215, 0.4561, 0.0543], ["S", 0.3895, 0.1252, 0.9953], ["S", 0.3878, 0.1238, 0.1138], ["W", 0.8886, 0.7902, 0.0538], ["S", 0.5557, 0.456, 0.994], ["S", 0.5554, 0.4579, 0.1134], ["W", 0.8882, 0.2899, 0.054], ["S", 0.5578, 0.9577, 0.9953], ["S", 0.5565, 0.9561, 0.1134], ["Al", 0.6317, 0.1323, 0.3137], ["O", 0.3742, 0.7808, 0.1964], ["N", 0.8561, 0.5363, 0.8176], ["Al", 0.0277, 0.8756, 0.4795], ["Al", 0.3438, 0.1289, 0.2867], ["N", 0.0048, 0.1915, 0.4899], ["N", 0.9082, 0.7535, 0.4292], ["N", 0.1944, 0.1668, 0.287], ["Al", 0.0522, 0.5987, 0.5277], ["N", 0.3517, 0.3982, 0.4694], ["O", 0.4721, 0.9649, 0.5966], ["O", 0.076, 0.7718, 0.5223], ["N", 0.6432, 0.1919, 0.8245], ["N", 0.4524, 0.1878, 0.6624], ["N", 0.7361, 0.0106, 0.8454], ["O", 0.8995, 0.6807, 0.7141], ["Al", 0.0801, 0.8788, 0.5746], ["Al", 0.0973, 0.8042, 0.6874], ["N", 0.7245, 0.9259, 0.4572], ["Al", 0.3413, 0.4891, 0.7162], ["O", 0.6377, 0.1089, 0.7173], ["N", 0.7651, 0.4356, 0.6233], ["Al", 0.4071, 0.7534, 0.6815], ["Al", 0.7846, 0.0266, 0.2443], ["Al", 0.2759, 0.5832, 0.5192], ["O", 0.5327, 0.3776, 0.8424], ["N", 0.6143, 0.6249, 0.4178], ["N", 0.9418, 0.9049, 0.5382], ["N", 0.4141, 0.8531, 0.8072], ["O", 0.1914, 0.2385, 0.385], ["N", 0.4738, 0.3806, 0.5786], ["Al", 0.5974, 0.8014, 0.5078], ["N", 0.1547, 0.599, 0.4729], ["N", 0.0473, 0.5988, 0.3568], ["O", 0.0166, 0.7527, 0.6271], ["N", 0.901, 0.47, 0.2645], ["Al", 0.5817, 0.1888, 0.7613], ["Al", 0.8608, 0.5288, 0.3228], ["Al", 0.7772, 0.8379, 0.4065], ["N", 0.5994, 0.8781, 0.6648], ["N", 0.9926, 0.3319, 0.8176], ["O", 0.8102, 0.7937, 0.6374], ["O", 0.9506, 0.0239, 0.3842], ["O", 0.7647, 0.6231, 0.3103], ["Al", 0.1958, 0.4995, 0.6093], ["O", 0.9732, 0.4788, 0.7253], ["N", 0.726, 0.2108, 0.4526], ["O", 0.83, 0.3516, 0.8876], ["Al", 0.386, 0.2526, 0.8012], ["O", 0.4184, 0.6673, 0.7389], ["Al", 0.7713, 0.8126, 0.5742], ["N", 0.6668, 0.4572, 0.4959], ["Al", 0.9873, 0.7269, 0.8335], ["Al", 0.189, 0.3041, 0.5107], ["Al", 0.2774, 0.1294, 0.7049], ["O", 0.1575, 0.367, 0.7353], ["Al", 0.5456, 0.3177, 0.3616], ["N", 0.4158, 0.9507, 0.8963], ["N", 0.5991, 0.7025, 0.8294], ["N", 0.8841, 0.9334, 0.2482], ["Al", 0.8453, 0.5109, 0.748], ["Al", 0.1204, 0.9889, 0.797], ["O", 0.7381, 0.182, 0.6248], ["Al", 0.5121, 0.4795, 0.5151], ["O", 0.034, 0.3609, 0.6352], ["Al", 0.4212, 0.57, 0.4292], ["Al", 0.4241, 0.8912, 0.2476], ["O", 0.9124, 0.1712, 0.7114], ["N", 0.4594, 0.2152, 0.4223], ["N", 0.9832, 0.3372, 0.4153], ["Al", 0.8132, 0.3104, 0.3923], ["Al", 0.3551, 0.917, 0.3549], ["Al", 0.3052, 0.2341, 0.4355], ["O", 0.8126, 0.2415, 0.3303], ["Al", 0.7308, 0.0154, 0.7128], ["N", 0.427, 0.403, 0.7541], ["Al", 0.0375, 0.114, 0.2499], ["Al", 0.5562, 0.997, 0.8487], ["N", 0.2379, 0.8439, 0.4097], ["Al", 0.5632, 0.8668, 0.327], ["N", 0.3823, 0.1115, 0.7637], ["Al", 0.1121, 0.045, 0.3463], ["N", 0.4352, 0.9646, 0.4816], ["Al", 0.4219, 0.0323, 0.5434], ["Al", 0.3428, 0.2175, 0.6104], ["Al", 0.2692, 0.3865, 0.3375], ["Al", 0.7625, 0.8749, 0.8145], ["Al", 0.9133, 0.8483, 0.7412], ["Al", 0.615, 0.6055, 0.3475], ["N", 0.2914, 0.8481, 0.6924], ["N", 0.7195, 0.9479, 0.5573], ["Al", 0.3697, 0.9945, 0.6407], ["Al", 0.0508, 0.7614, 0.3829], ["Al", 0.6986, 0.3712, 0.8479], ["Al", 0.0172, 0.1875, 0.416], ["N", 0.2529, 0.4345, 0.5577], ["Al", 0.2712, 0.8223, 0.8588], ["Al", 0.6043, 0.2732, 0.4716], ["N", 0.4257, 0.7015, 0.478], ["Al", 0.6468, 0.3839, 0.5639], ["N", 0.2858, 0.543, 0.3795], ["Al", 0.8141, 0.2005, 0.8466], ["N", 0.9362, 0.2005, 0.2368], ["Al", 0.4815, 0.5408, 0.6088], ["N", 0.2236, 0.2264, 0.6605], ["Al", 0.9768, 0.4793, 0.8519], ["Al", 0.4905, 0.5095, 0.8184], ["N", 0.9288, 0.8577, 0.8136], ["O", 0.2739, 0.0251, 0.3433], ["Al", 0.3116, 0.7786, 0.4586], ["N", 0.6134, 0.9899, 0.2678], ["N", 0.5511, 0.9951, 0.3717], ["N", 0.2681, 0.0224, 0.5869], ["N", 0.1955, 0.1821, 0.8213], ["N", 0.3616, 0.7912, 0.308], ["Al", 0.0772, 0.2511, 0.675], ["Al", 0.8101, 0.6229, 0.6468], ["N", 0.5954, 0.6589, 0.5518], ["Al", 0.8441, 0.8115, 0.2998], ["O", 0.008, 0.8559, 0.3332], ["O", 0.3367, 0.998, 0.2393], ["N", 0.0955, 0.6599, 0.8786], ["Al", 0.9077, 0.2991, 0.4836], ["N", 0.9201, 0.4107, 0.5375], ["O", 0.1957, 0.6362, 0.5726], ["Al", 0.6155, 0.0199, 0.4397], ["Al", 0.8667, 0.0151, 0.5101], ["N", 0.7618, 0.873, 0.7395], ["N", 0.1684, 0.8533, 0.809], ["N", 0.74, 0.435, 0.3826], ["Al", 0.2163, 0.6129, 0.3234], ["Al", 0.172, 0.3484, 0.8107], ["Al", 0.6579, 0.2581, 0.6669], ["N", 0.5285, 0.2169, 0.3045], ["N", 0.3493, 0.5722, 0.6514], ["N", 0.6739, 0.3639, 0.7283], ["N", 0.3234, 0.5092, 0.8297], ["Al", 0.329, 0.0224, 0.4409], ["O", 0.4601, 0.4301, 0.3403], ["N", 0.103, 0.9608, 0.7223], ["O", 0.5604, 0.2077, 0.5378], ["Al", 0.6696, 0.76, 0.6823], ["Al", 0.6432, 0.9951, 0.6079], ["Al", 0.4237, 0.693, 0.8055], ["Al", 0.7446, 0.5686, 0.4369], ["N", 0.6856, 0.8001, 0.3377], ["N", 0.6077, 0.5695, 0.6675], ["Al", 0.1148, 0.5202, 0.4095], ["Al", 0.3189, 0.912, 0.764], ["Al", 0.8786, 0.3535, 0.6023], ["N", 0.1621, 0.4377, 0.2916], ["Al", 0.9527, 0.3397, 0.2778], ["Al", 0.5458, 0.4076, 0.7041], ["N", 0.1873, 0.054, 0.4631], ["Al", 0.9808, 0.3376, 0.7473], ["H", 0.3862, 0.6997, 0.1991], ["H", 0.8366, 0.4498, 0.2342], ["H", 0.1861, 0.4344, 0.2543], ["H", 0.2502, 0.9468, 0.2203], ["H", 0.4168, 0.0019, 0.928], ["H", 0.0883, 0.6456, 0.9169], ["H", 0.1791, 0.167, 0.8597], ["H", 0.5901, 0.7067, 0.8681]]}, "definitions": "The barrier for holes is the channel's valence edge less the insulator's, and that for electrons is the insulator's conduction edge less the channel's. By our own rule, the glass's valence edge passes over one filled level for every 20 anions, which in oxides usually puts it 0.2 to 0.7 eV under the highest, and with nitrogen can put it further. Its conduction edge passes over up to as many empty levels that are spread over fewer than ten atoms.", "run_times": ["r²SCAN and HSE06 on the channel in our DFT code, 2 runs (3 to 12 atoms): 22 to 28 s each on 16 vCPUs (AMD EPYC, Intel Xeon).", "melt, quench and vibrations of the glass with PET-MAD, 6 runs (135 atoms): 2,981 to 3,969 s each on 4 vCPUs (AMD EPYC).", "r²SCAN relaxation of the glass in our DFT code, 6 runs (135 atoms): 101 to 313 s each on 16 vCPUs (AMD EPYC, Intel Xeon).", "levels of the glass in our DFT code, once with HSE06 and twice with dielectric-dependent PBE0, 6 runs (135 atoms): 125 to 267 s each on 16 vCPUs (AMD EPYC).", "melt and quench of the film with PET-MAD, 16 runs (163 atoms): 945 to 3,179 s each on 4 vCPUs (AMD EPYC, Intel Xeon).", "relaxation of the sheet on the film with PET-MAD and D3, 16 runs (199 atoms): 283 to 2,265 s each on 4 vCPUs (AMD EPYC, Intel Xeon).", "r²SCAN+rVV10 relaxation of the stack in our DFT code, 16 runs (199 atoms): 60 to 195 s each on 16 vCPUs (AMD EPYC, Intel Xeon)."]}